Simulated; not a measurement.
{"formula": "Bi3Cu2Sb3O14", "space_group": "C2/m", "property": "Mössbauer parameters", "of": {"nucleus": "121Sb"}, "method": {"name": "r²SCAN", "program": "dft", "known_error": "In our tests its isomer shifts missed 16 measured ones by 0.5 mm/s on average, and its quadrupole couplings missed 83 measured ones of various elements, three of them Sb's, by 10% in the median."}, "notes": ["The parameters are for atoms at rest. Velocities are for the γ ray of 37.13 keV. They are calculated without the U, on the structure and in the magnetic order that r²SCAN+U gave. The coupling is eQVzz, for the ground level's tabulated quadrupole moment Q of −543 mb (Stone, IAEA, INDC(NDS)-0833, 2021). A site's number counts its element's sites in the structure's order.", "The hyperfine field rests on the calculated magnetic order, leaves out its orbital and dipolar parts, and isn't given as a value. At Sb in Pd₂MnSb it was 15% too large (Phys. Rev. C 13, OSTI 7362589).", "The isomer shift is against InSb, from the density at the nucleus by a straight line that is fitted to the measured shifts of 16 sites. In our tests that line put InSb itself at +0.47 mm/s, and not at zero. How well it ranks similar crystals hasn't been tested.", "Spin–orbit coupling is left out, which can move the gradients at and beside Bi and Sb. In our tests it moved some heavy elements' by next to nothing, and Bi's in Bi₂Se₃ by over half.", "The gradients are those of the magnetic state, whose order, uneven filling of the orbitals or slight distortion can give a site a gradient or an asymmetry that the structure's symmetry forbids.", "The remaining notes are on the crystal's structure and ground state.", "In our tests on ten oxides and oxychlorides of divalent Cu, the gap in r²SCAN with a U missed measured ones by 0.4 eV on average, and was from 1.0 too narrow to 0.4 too wide.", "r²SCAN+U can choose the wrong magnetic order, or give one to a crystal that really has none.", "Where Cu is beyond divalent, the gap and the moments can be false: r²SCAN with a U gave both to LaCuO₃, whose films are paramagnetic metals (Wang et al., arXiv:2504.07369, 2025).", "With a U, an order of the d orbitals can distort a crystal far more than it really does."], "caution": "The crystal's structure or ground state is in some doubt; see the notes after the results.", "values": {"sites": {"Sb1": {"isomer_shift_mm_per_s": 8.22, "quadrupole_coupling_mm_per_s": 3.38, "Vzz_1e21_V_per_m2": -7.71, "asymmetry": 0.02, "Vzz_axis": "towards a neighbouring O", "contact_hyperfine_field_T": null}, "Sb2": {"isomer_shift_mm_per_s": 7.96, "quadrupole_coupling_mm_per_s": 6.55, "Vzz_1e21_V_per_m2": -14.9, "asymmetry": 0.05, "Vzz_axis": "towards a neighbouring O", "contact_hyperfine_field_T": null}}, "mean_isomer_shift_mm_per_s": 8.05}, "structure": {"cell": {"a": 12.485, "b": 7.504, "c": 7.159, "beta": 123.51}, "sites": [["Bi", "2a", 0, 0, 0], ["Bi", "4f", 0.25, 0.25, 0.5], ["Cu", "2b", 0, 0.5, 0], ["Cu", "2c", 0, 0, 0.5], ["Sb", "2d", 0, 0.5, 0.5], ["Sb", "4e", 0.25, 0.25, 0], ["O", "4i", 0.1099, 0, 0.3969], ["O", "4i", 0.1815, 0, 0.9089], ["O", "4i", 0.4189, 0, 0.6704], ["O", "8j", 0.1232, 0.307, 0.6779], ["O", "8j", 0.1281, 0.2758, 0.0858]], "relaxed_in": "r²SCAN+U (U = 3 eV on Cu)", "starting_structure": "a calculated one from the Materials Project"}, "ground_state": {"method": "r²SCAN+U", "program": "dft", "energy_above_hull_meV_per_atom": 45, "magnetic_order": "antiferromagnetic"}, "notes_on_the_results": {"notes": ["At Sb1 the calculation gives a contact hyperfine field of size 2.2 T.", "At Sb2 the calculation gives a contact hyperfine field of zero.", "By Löwdin's projections, Sb1's valence shell holds 0.98 s and 1.77 p electrons, of which the p orbital along the axis of Vzz holds 0.59 electrons, and the two across it 0.59 each on average; Sb2's valence shell holds 0.99 s and 1.78 p electrons, of which the p orbital along the axis of Vzz holds 0.60 electrons, and the two across it 0.59 each on average. These counts move charge from anions to cations, so they compare only between sites with like neighbours, and to about 0.03 electron. In our tests an imbalance of under 0.2 electron followed the gradient poorly. In a few test crystals an s electron was worth about −19 mm/s of shift, and a p electron +1.", "The remaining notes are on the crystal's structure and ground state.", "The crystal's relaxation began in space group R-3m with 22 atoms in the primitive cell, and didn't keep that symmetry.", "The electrons with a U may settle in several states, and this is the lowest that a search found in this cell."]}, "run_times": {"this_property": ["r²SCAN single point, 3 runs (44 atoms, spin-polarised): from 42 s (24 k-points) to 2.0 min (72 k-points) on 16 vCPUs (AMD EPYC), summing to 4.6 min.", "r²SCAN single point with electric field gradients (44 atoms, 72 k-points, spin-polarised): 2.1 min on 16 vCPUs (AMD EPYC).", "Together these used 1.8 vCPU-hours."]}}